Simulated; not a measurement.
{"formula": "Ag2SiF8", "space_group": "C2/m", "property": "a calculation that gave no result", "of": {"calculation": "magnetocrystalline anisotropy", "settings": {"functional": "r2SCAN", "self-consistent": false}}, "method": {"name": "magnetocrystalline anisotropy, for the crystal as relaxed in r²SCAN", "program": "dft"}, "notes": ["The remaining notes are on the crystal's structure and ground state.", "r²SCAN can choose the wrong magnetic order, or give one to a crystal that really has none."], "caution": "The crystal's structure or ground state is in some doubt; see the notes after the results.", "structure": {"cell": {"a": 8.757, "b": 6.974, "c": 4.58, "beta": 92.4}, "sites": [["Ag", "4i", 0.3584, 0, 0.7468], ["Si", "2a", 0, 0, 0], ["F", "4i", 0.1208, 0, 0.7121], ["F", "4i", 0.4088, 0, 0.2575], ["F", "8j", 0.1095, 0.1689, 0.1657]], "relaxed_in": "r²SCAN", "starting_structure": "a calculated one from the Alexandria database"}, "ground_state": {"method": "r²SCAN", "program": "dft", "energy_above_hull_meV_per_atom": 42, "magnetic_order": "antiferromagnetic"}, "notes_on_the_results": {"notes": ["The anisotropy is not settled, since second variation couldn't be solved, and self-consistent runs alone aren't made for an order of so low a symmetry. The finest k-mesh has 60 points, with a smearing of 0.05 eV.", "The remaining notes are on the crystal's structure and ground state.", "Without a U, the gap in r²SCAN of a compound with moments on an open d shell can be several times too narrow."]}, "run_times": {"this_calculation": ["r²SCAN single point with force-theorem magnetic anisotropy, stopped by an error (22 atoms, 60 k-points, spin-polarised): 33 s on 16 vCPUs (AMD EPYC).", "r²SCAN single point (22 atoms, 60 k-points, spin-polarised): 17 s on 16 vCPUs (AMD EPYC).", "pymatgen, Ewald sums of magnetic dipoles: 1 s on 4 vCPUs (Intel Xeon).", "Together these used 13 vCPU-minutes."]}}